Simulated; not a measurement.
{"material": "amorphous B₀.₉Ti₀.₁O₁.₅₅ on InGaAs₂", "family": "amorphous insulators on silicon, germanium and other cubic channels", "design": {"channel": "InGaAs2", "host": "B", "guest": "Ti", "share": 0.1, "nitrogen": 0}, "what": "one cell of amorphous B₀.₉Ti₀.₁O₁.₅₅", "formula": "Ti5B46O79", "method": "Quenched from the melt with the learned potential PET-MAD, which also gave the vibrations, and relaxed with its cell in r²SCAN (our DFT code). The gap with vibrations is from one snapshot, so its difference from the gap at rest is noisy. A gap is at Γ. It passes over one filled level for every 20 anions, and up to as many empty ones that are spread over fewer than ten atoms. The optical permittivity is from r²SCAN in VASP.", "check_against_measurements": {"summary": "This method failed its check, against internal photoemission from one group on 12 channels and photoemission from seven groups on silicon. Between channels, a change in the insulator's conduction edge over the channel's valence edge was 0.68 eV off (root mean square), where 0.5 was allowed and predicting no change gives 0.70. A change of insulator was 0.69 eV off for electrons, against 0.64, and 0.87 for holes, against 0.92. Without silica, both were about twice as far off as predicting no change. Against internal photoemission, the conduction edges of insulators other than silica lay 0.5 eV too low on silicon, on average, and 0.5 eV too high on germanium. Barriers for holes were 0.7 eV too high on average, and Al₂O₃'s and HfO₂'s on silicon 0.9 to 2.3 eV too high. Nine of the alloy channels weren't compared, SiGe among them. The channel's gap, which the barrier for electrons subtracts, is unchecked, as are the density, the permittivity and the bonds.", "properties": {}}, "caveats": ["By our own rule, a cell is partly crystallised if its cations' strongest Bragg peak is over half a perfect crystal's. Glassy ones have 0.15 to 0.4 of it, and some lie between.", "The hybrid's gaps of these glasses can miss those of real films by about 2 eV either way. Silica's is 9.9 eV against a measured 8.9 (Afanas'ev and Stesmans, 2000)."], "quench_ps": 13.8, "partly_crystallised": false, "density_g_cm3": 1.598, "optical_permittivity_zz": 2.041, "gap_ev": {"r2scan": 4.055, "hse06": 5.382, "dielectric_dependent_pbe0": 8.755, "dielectric_dependent_pbe0_with_vibrations": 8.534}, "cations": {"B": {"anions_around": 3.0, "median_bond_angstrom": 1.367}, "Ti": {"anions_around": 4.8, "median_bond_angstrom": 1.825}}, "largest_force_left_ev_angstrom": 0.122, "structure_from_learned_potential": {"lattice_angstrom": [[12.59, 0.0, 0.0], [0.0, 12.59, 0.0], [0.0, 0.0, 12.59]], "sites_fractional": [["O", 0.1925, 0.6371, 0.8329], ["B", 0.9192, 0.1527, 0.0531], ["B", 0.5798, 0.8858, 0.5778], ["O", 0.2071, 0.7667, 0.9705], ["O", 0.6726, 0.4605, 0.1492], ["O", 0.1277, 0.0137, 0.2009], ["O", 0.7907, 0.4949, 0.3275], ["O", 0.4571, 0.5425, 0.1829], ["B", 0.6005, 0.9377, 0.9045], ["O", 0.2169, 0.3915, 0.9908], ["B", 0.9934, 0.2402, 0.8924], ["O", 0.0976, 0.6903, 0.5024], ["O", 0.6405, 0.8903, 0.6661], ["B", 0.0414, 0.9733, 0.6151], ["O", 0.5071, 0.9646, 0.5601], ["O", 0.8293, 0.7996, 0.0268], ["O", 0.1403, 0.2394, 0.0788], ["O", 0.4827, 0.8262, 0.283], ["B", 0.0681, 0.1647, 0.6297], ["O", 0.9841, 0.8208, 0.8497], ["O", 0.061, 0.8995, 0.5395], ["O", 0.237, 0.2666, 0.2381], ["Ti", 0.6708, 0.4072, 0.3122], ["O", 0.9427, 0.1662, 0.9467], ["O", 0.3923, 0.0764, 0.4709], ["B", 0.0766, 0.911, 0.4333], ["O", 0.632, 0.0061, 0.8188], ["O", 0.5462, 0.8418, 0.869], ["B", 0.1548, 0.6762, 0.7392], ["B", 0.0902, 0.7175, 0.3977], ["B", 0.9482, 0.288, 0.2054], ["B", 0.0177, 0.5818, 0.2699], ["O", 0.6825, 0.3527, 0.4467], ["O", 0.6751, 0.7291, 0.9497], ["B", 0.5113, 0.4093, 0.6918], ["O", 0.6926, 0.9159, 0.9717], ["B", 0.8825, 0.4483, 0.304], ["B", 0.6139, 0.4858, 0.0752], ["O", 0.4414, 0.1793, 0.3186], ["B", 0.5342, 0.0422, 0.0639], ["O", 0.9579, 0.0626, 0.26], ["O", 0.2819, 0.2117, 0.4131], ["B", 0.4638, 0.5293, 0.2926], ["B", 0.3911, 0.6542, 0.4218], ["B", 0.2381, 0.4375, 0.4749], ["O", 0.0273, 0.0777, 0.5857], ["O", 0.7846, 0.3679, 0.778], ["Ti", 0.5878, 0.154, 0.2978], ["O", 0.6383, 0.6368, 0.5714], ["B", 0.6696, 0.2554, 0.4923], ["O", 0.4121, 0.3677, 0.7042], ["O", 0.3215, 0.7368, 0.4054], ["O", 0.4667, 0.6562, 0.4978], ["B", 0.6245, 0.542, 0.62], ["O", 0.0421, 0.2693, 0.6053], ["B", 0.0447, 0.8455, 0.764], ["B", 0.7291, 0.9661, 0.2586], ["B", 0.4756, 0.0088, 0.4678], ["B", 0.2037, 0.6642, 0.937], ["B", 0.5044, 0.5981, 0.9593], ["O", 0.5495, 0.4836, 0.3344], ["B", 0.5826, 0.7457, 0.8923], ["O", 0.0295, 0.9432, 0.7181], ["O", 0.2359, 0.8821, 0.116], ["O", 0.7105, 0.4952, 0.6676], ["O", 0.2147, 0.5814, 0.0076], ["O", 0.5394, 0.0836, 0.1533], ["O", 0.2258, 0.388, 0.3794], ["O", 0.339, 0.6933, 0.1771], ["B", 0.6531, 0.9879, 0.7172], ["B", 0.374, 0.1541, 0.3965], ["O", 0.9146, 0.2411, 0.1139], ["O", 0.1377, 0.1631, 0.7173], ["O", 0.0895, 0.6483, 0.3147], ["O", 0.951, 0.2905, 0.8049], ["B", 0.4049, 0.6229, 0.1303], ["O", 0.983, 0.6058, 0.168], ["O", 0.4272, 0.6352, 0.024], ["O", 0.8252, 0.9369, 0.2149], ["O", 0.8123, 0.1829, 0.7362], ["O", 0.6351, 0.2792, 0.2526], ["O", 0.0604, 0.8328, 0.0698], ["O", 0.3833, 0.5689, 0.3543], ["O", 0.6567, 0.8854, 0.275], ["O", 0.7141, 0.2462, 0.5931], ["B", 0.5624, 0.6982, 0.525], ["O", 0.171, 0.5196, 0.4918], ["B", 0.1439, 0.2637, 0.187], ["O", 0.2759, 0.9295, 0.2877], ["B", 0.0573, 0.0279, 0.2831], ["B", 0.7303, 0.8177, 0.9838], ["O", 0.0989, 0.2765, 0.9013], ["O", 0.083, 0.8226, 0.3701], ["B", 0.1556, 0.3019, 0.9948], ["O", 0.5278, 0.6512, 0.8691], ["O", 0.1595, 0.6039, 0.658], ["O", 0.5225, 0.0, 0.9731], ["O", 0.5648, 0.508, 0.9876], ["O", 0.619, 0.1753, 0.4436], ["Ti", 0.9594, 0.7744, 0.9829], ["B", 0.8899, 0.0182, 0.1868], ["B", 0.7339, 0.1637, 0.6599], ["O", 0.6899, 0.0675, 0.6511], ["B", 0.2117, 0.9453, 0.2032], ["O", 0.3169, 0.4081, 0.5449], ["B", 0.6953, 0.4073, 0.7282], ["B", 0.5576, 0.8989, 0.314], ["B", 0.1668, 0.8262, 0.0529], ["O", 0.0514, 0.2824, 0.2397], ["O", 0.5834, 0.8028, 0.507], ["O", 0.1181, 0.7767, 0.7236], ["B", 0.8419, 0.2791, 0.7698], ["B", 0.1668, 0.4852, 0.0156], ["O", 0.7097, 0.0689, 0.2775], ["O", 0.0658, 0.4772, 0.0561], ["B", 0.143, 0.6051, 0.5506], ["O", 0.5957, 0.3667, 0.7472], ["Ti", 0.1084, 0.3024, 0.7309], ["O", 0.9791, 0.4966, 0.3219], ["Ti", 0.3439, 0.7998, 0.2763], ["O", 0.9863, 0.6306, 0.9826], ["B", 0.0091, 0.572, 0.0699], ["B", 0.3199, 0.3861, 0.6502], ["O", 0.5285, 0.9872, 0.3724], ["O", 0.8917, 0.0542, 0.0839], ["O", 0.8767, 0.3476, 0.2595], ["B", 0.2499, 0.2887, 0.3455], ["O", 0.5261, 0.4953, 0.6277], ["O", 0.0821, 0.0078, 0.3865], ["O", 0.2264, 0.3747, 0.7071]]}, "structure_after_r2scan": {"lattice_angstrom": [[12.404, -0.418, -0.225], [-0.418, 13.625, 0.053], [-0.225, 0.053, 12.318]], "sites_fractional": [["O", 0.2198, 0.6257, 0.8279], ["B", 0.8888, 0.2406, 0.107], ["B", 0.557, 0.8695, 0.568], ["O", 0.2269, 0.7487, 0.9654], ["O", 0.589, 0.4334, 0.1082], ["O", 0.1556, 0.9744, 0.2036], ["O", 0.7437, 0.4787, 0.266], ["O", 0.4608, 0.5525, 0.1576], ["B", 0.611, 0.9528, 0.8742], ["O", 0.1918, 0.4051, 0.03], ["B", 0.9572, 0.2726, 0.9208], ["O", 0.1243, 0.6782, 0.4911], ["O", 0.6347, 0.908, 0.637], ["B", 0.0672, 0.9371, 0.6268], ["O", 0.4848, 0.9279, 0.5151], ["O", 0.8528, 0.842, 0.9976], ["O", 0.1049, 0.2667, 0.1198], ["O", 0.5243, 0.8266, 0.3044], ["B", 0.0777, 0.119, 0.6684], ["O", 0.0032, 0.763, 0.8412], ["O", 0.0749, 0.8771, 0.5404], ["O", 0.2152, 0.2454, 0.2782], ["Ti", 0.6305, 0.3822, 0.2565], ["O", 0.8845, 0.2556, 0.9945], ["O", 0.4204, 0.0794, 0.4609], ["B", 0.0813, 0.8886, 0.4309], ["O", 0.6294, 0.0195, 0.7844], ["O", 0.5537, 0.8596, 0.8438], ["B", 0.1834, 0.6596, 0.7292], ["B", 0.0955, 0.7096, 0.3899], ["B", 0.9463, 0.3446, 0.2648], ["B", 0.0016, 0.5931, 0.2566], ["O", 0.6568, 0.3358, 0.397], ["O", 0.6913, 0.766, 0.925], ["B", 0.4954, 0.4038, 0.7303], ["O", 0.712, 0.9406, 0.935], ["B", 0.8472, 0.4902, 0.2975], ["B", 0.5286, 0.5003, 0.0734], ["O", 0.458, 0.1806, 0.3057], ["B", 0.5197, 0.0517, 0.031], ["O", 0.0281, 0.0842, 0.2391], ["O", 0.3304, 0.2243, 0.4329], ["B", 0.45, 0.5074, 0.2703], ["B", 0.4167, 0.625, 0.4209], ["B", 0.2433, 0.4342, 0.4911], ["O", 0.0655, 0.0365, 0.6104], ["O", 0.7784, 0.3523, 0.7689], ["Ti", 0.5896, 0.1469, 0.2482], ["O", 0.6198, 0.6376, 0.6423], ["B", 0.6747, 0.2468, 0.4413], ["O", 0.395, 0.3591, 0.7414], ["O", 0.3596, 0.7082, 0.4206], ["O", 0.4963, 0.6083, 0.4959], ["B", 0.608, 0.5448, 0.6837], ["O", 0.0429, 0.2091, 0.631], ["B", 0.066, 0.8016, 0.761], ["B", 0.7451, 0.9946, 0.2441], ["B", 0.4826, 0.0036, 0.4424], ["B", 0.224, 0.654, 0.9336], ["B", 0.5024, 0.6348, 0.9507], ["O", 0.4927, 0.4247, 0.2922], ["B", 0.5911, 0.7736, 0.8737], ["O", 0.0545, 0.8971, 0.7276], ["O", 0.2538, 0.8598, 0.1109], ["O", 0.6979, 0.4947, 0.7109], ["O", 0.2306, 0.5773, 0.0087], ["O", 0.4937, 0.0986, 0.112], ["O", 0.2349, 0.371, 0.4063], ["O", 0.3674, 0.6993, 0.1942], ["B", 0.6437, 0.0023, 0.6801], ["B", 0.4039, 0.1609, 0.3956], ["O", 0.8915, 0.3226, 0.1684], ["O", 0.127, 0.1321, 0.7723], ["O", 0.0841, 0.6493, 0.3016], ["O", 0.933, 0.2689, 0.8098], ["B", 0.4241, 0.6486, 0.1272], ["O", 0.0223, 0.5438, 0.1622], ["O", 0.4558, 0.6866, 0.0314], ["O", 0.8565, 0.0014, 0.2494], ["O", 0.7918, 0.1846, 0.7085], ["O", 0.6418, 0.2635, 0.1952], ["O", 0.0765, 0.7994, 0.0595], ["O", 0.3939, 0.5602, 0.3376], ["O", 0.6935, 0.9134, 0.2934], ["O", 0.7074, 0.2445, 0.5511], ["B", 0.5531, 0.675, 0.5643], ["O", 0.1966, 0.5219, 0.4736], ["B", 0.1203, 0.2711, 0.2328], ["O", 0.2953, 0.8894, 0.2952], ["B", 0.0888, 0.0096, 0.2772], ["B", 0.7507, 0.8524, 0.9524], ["O", 0.0693, 0.2917, 0.9336], ["O", 0.0829, 0.8068, 0.3675], ["B", 0.1251, 0.3221, 0.0326], ["O", 0.5317, 0.6834, 0.8601], ["O", 0.1961, 0.5969, 0.6453], ["O", 0.5358, 0.0032, 0.9477], ["O", 0.5178, 0.5376, 0.9702], ["O", 0.6665, 0.1631, 0.3822], ["Ti", 0.957, 0.7596, 0.9786], ["B", 0.9206, 0.0785, 0.2121], ["B", 0.7184, 0.1682, 0.6207], ["O", 0.6672, 0.0782, 0.6076], ["B", 0.2324, 0.9086, 0.2046], ["O", 0.2991, 0.4134, 0.5849], ["B", 0.6857, 0.3985, 0.7431], ["B", 0.5874, 0.9119, 0.315], ["B", 0.1852, 0.8024, 0.0462], ["O", 0.0399, 0.301, 0.2939], ["O", 0.5447, 0.7717, 0.5467], ["O", 0.1395, 0.7475, 0.7135], ["B", 0.8254, 0.2677, 0.7585], ["B", 0.1587, 0.497, 0.0057], ["O", 0.6861, 0.0608, 0.1933], ["O", 0.0509, 0.5095, 0.9819], ["B", 0.1722, 0.5993, 0.536], ["O", 0.5854, 0.3519, 0.7535], ["Ti", 0.0937, 0.2589, 0.7607], ["O", 0.9025, 0.5819, 0.3003], ["Ti", 0.3829, 0.7875, 0.3037], ["O", 0.929, 0.6321, 0.0226], ["B", 0.9968, 0.5631, 0.0559], ["B", 0.3007, 0.374, 0.6853], ["O", 0.5393, 0.9966, 0.3471], ["O", 0.8823, 0.1483, 0.1438], ["O", 0.9113, 0.4137, 0.3298], ["B", 0.2626, 0.2802, 0.375], ["O", 0.507, 0.5001, 0.6977], ["O", 0.081, 0.9786, 0.3822], ["O", 0.2051, 0.3429, 0.7338]]}, "run_times": ["r²SCAN and HSE06 on the channel's crystal in our DFT code (8 atoms): 279 s on 16 vCPUs (AMD EPYC).", "melt, quench and vibrations of the glass with PET-MAD, 6 runs (130 atoms): 2,050 to 2,421 s each on 4 vCPUs (Intel Xeon).", "r²SCAN relaxation of the glass in our DFT code, 6 runs (130 atoms): 234 to 874 s each on 16 vCPUs (AMD EPYC).", "levels of the glass in our DFT code, once with HSE06 and twice with dielectric-dependent PBE0, 6 runs (130 atoms): 256 to 439 s each on 16 vCPUs (AMD EPYC).", "melt and quench of the insulator on the channel with PET-MAD, 10 runs (276 atoms): 1,134 to 2,236 s each on 16 vCPUs (AMD EPYC).", "r²SCAN relaxation of the stack in our DFT code, 10 runs (276 atoms): 348 to 703 s each on 16 vCPUs (AMD EPYC, Intel Xeon)."]}